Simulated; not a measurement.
{"material": "amorphous Al₀.₈Ga₀.₂O₁.₅ on GaN", "family": "amorphous insulators on GaN and silicon carbide", "design": {"channel": "GaN", "host": "Al", "guest": "Ga", "share": 0.2, "nitrogen": 0}, "what": "band alignment of amorphous Al₀.₈Ga₀.₂O₁.₅ on GaN(0001)", "method": "The line-up is the mean of 10 stacks in r²SCAN, and the insulator's edges are the median of 6 vibrating cells in dielectric-dependent PBE0. All were quenched with the learned potential PET-MAD. The channel's edges are HSE06's, with spin–orbit coupling. The code is our DFT code, but for the channel's lattice and spin–orbit shift and the permittivity, which are VASP's. The interfaces are abrupt, with no interlayer. A stack has a gap if r²SCAN gives it over 0.3 eV at its one k-point. The others are averaged in, and the barriers are unsound if they are the majority. VASP is version 6.6.1, in our patched build r9 for the channel, and our patched build r10 for the permittivity. Stacks and cells of the glass are tested by their structures, with limits of our own, and those that fail are left out of the means. A stack fails if no chain of bonds leads through its insulator, if it holds a molecule of N₂, or if it partly crystallised. A cell of the glass fails for either of the last two reasons, and also counts as partly crystallised if neighbouring cations' bond-order vectors q₆ overlap by over 0.5 on average. One with a bond between two anions is also run in r²SCAN on 2×2×2 k-points, and fails unless it has a gap of at least 0.5 eV there. Any that fail several tests are counted under only one. The method's own check against measurements was made without these tests. PET-MAD gives forces in two ways, as the gradient of its energy and by a quicker direct prediction, which needn't agree with it. The glass alone was quenched with the gradient. The stacks, and the glasses in the method's own check against measurements, were quenched with the direct forces. On average, the middles of the stacks' films are 95% as dense as the glass. The optical permittivity is from r²SCAN in VASP.", "check_against_measurements": {"summary": "Barriers for holes were compared with 18 photoemission values from three groups, mostly of simple oxides on GaN. A change of insulator within one group's values was 0.63 eV off, against 1.03 eV for predicting no change, but among the metal oxides alone it was hardly better than predicting no change. Barriers for electrons failed the same check (1.6 eV off, no better than no change), and oxynitrides, the interface's own dipole and the other properties are unchecked.", "properties": {"barrier for holes": {"bar": "missed, with an error in a change of 0.63 eV, where 0.5 was allowed and predicting no change gives 1.03", "least_change_taken_as_resolved": "0.65 eV"}}, "failed": {"barrier for electrons": "an error in a change of 1.63 eV, against a bar of 0.50 and 1.60 for predicting no change"}}, "known_limit": "Against 12 measured cases on GaN and SiC, ten of this method's conduction edges were within about 0.8 eV, as often high as low. MgO's was about 3 eV too low, and that of an oxide of Al and Ti 1.5 eV too high. So a change in the barrier for electrons between insulators was no better than predicting none.", "caveats": ["By our own rule, a cell is partly crystallised if its cations' strongest Bragg peak is over half a perfect crystal's. Glassy ones have 0.15 to 0.4 of it, and some lie between.", "The hybrid's gaps of these glasses can miss those of real films by about 2 eV either way. Silica's is 9.9 eV against a measured 8.9 (Afanas'ev and Stesmans, 2000), and MgO's barriers on GaN are 2.3 eV for holes and 0.1 for electrons, against a measured 1.2 and 2.8 (Supardan and colleagues, 2019)."], "against_photoemission": "This very pair wasn't compared. In the check's Al₂O₃ on GaN, the insulator's conduction edge over the channel's valence edge is 0.13 eV above the median of 3 series of measurements (whose values span 0.8 eV), and the barrier for holes is within 0.1 eV of the median of 2 series of measurements (whose values span 0.8 eV). This design may miss by another amount.", "percent_of_stacks_with_a_gap": 100.0, "channel_gap_ev": 3.154, "values": {"electron_barrier_ev": 2.022, "hole_barrier_ev": 1.3, "insulator_gap_ev": 6.476, "density_g_cm3": 3.468, "optical_permittivity": 2.853}, "standard_errors_of_sampling": {"electron_barrier_ev": 0.147, "hole_barrier_ev": 0.136, "insulator_gap_ev": 0.104, "density_g_cm3": 0.068, "optical_permittivity": 0.041}, "tests_of_the_structures": {"stacks": {"calculated": 10, "passed": 10}, "cells_of_the_glass": {"calculated": 6, "passed": 6}}, "definitions": "The barrier for holes is the channel's valence edge less the insulator's, and that for electrons is the insulator's conduction edge less the channel's. By our own rule, the glass's valence edge passes over one filled level for every 20 anions, which in oxides usually puts it 0.2 to 0.7 eV under the highest, and with nitrogen can put it further. Its conduction edge passes over up to as many empty levels that are spread over fewer than ten atoms.", "run_times": ["r²SCAN and HSE06 on the channel's crystal in our DFT code (4 atoms): 11 s on 16 vCPUs (Intel Xeon).", "melt and quench of the insulator on the channel with PET-MAD, 10 runs (302 atoms): 736 to 3,460 s each on 16 vCPUs (AMD EPYC, Intel Xeon).", "r²SCAN relaxation of the stack in our DFT code, 10 runs (392 atoms): 294 to 611 s each on 16 vCPUs (AMD EPYC, Intel Xeon).", "melt, quench and vibrations of the glass with PET-MAD, on its energy's gradient, 6 runs (125 atoms): 4,374 to 4,922 s each on 4 vCPUs (AMD EPYC).", "r²SCAN relaxation of the glass in our DFT code, 6 runs (125 atoms): 120 to 239 s each on 16 vCPUs (AMD EPYC, Intel Xeon).", "levels of the glass in our DFT code, once with HSE06 and twice with dielectric-dependent PBE0, 6 runs (125 atoms): 197 to 391 s each on 16 vCPUs (AMD EPYC, Intel Xeon)."]}